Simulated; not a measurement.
{"series": "On bare amorphous Al₂O₃, one Al atom takes one CH₃COO after another", "what_changes": "their number", "about": "These values are gathered from the members' own records, and the series may have further members that aren't given here. A pair of members is compared in the methods that have both. The methods disagree on it if two put it in opposite orders, each by more than any stated margin, and it's otherwise too close to tell if one is within that margin. Signs are counted likewise. A percentage is null where the mean size is within the margin. Agreement between methods doesn't show that they're right.", "quantities": [{"quantity": "the energy to take up the last ligand from its acid, in eV", "methods_and_checks": ["A model of a step in thermal atomic layer etching. Materials and reagents are varied systematically, so this pair needn't be a known or workable etch. Each value is the energy of its equation's right side less the left, so a large positive one is a very unfavourable step. What isn't in square brackets is a gas. Each gas is the one written molecule, though some would condense or form dimers, as those of Al and Ga do strongly. Plane-wave PAW DFT, with no zero-point terms. Learned potentials proposed the structures, r²SCAN+rVV10 converged them, and any other method is a single point on those. RPBE has no dispersion term, so can put a state that dispersion binds, as it does a large adsorbed molecule, far too high. This sort missed our check against whether acetylacetone etches oxide powders continuously, a little or not at all, which tests only an order. Over 9 cases, the energy of an atom's whole removal from one flat face in r²SCAN+rVV10 put 7 of 20 like pairs (35%) in the measured order, where the mark was 75% and chance gives 50%. So these energies alone don't tell which oxides an acid etches. No other acid was tested. Split afterwards, 4 of 6 pairs of one valence were right, but only 3 of the other 14. The likely reason is that these energies lack the entropy of the gas that is used up, and so favour a metal that takes more ligands. With two or more ligands on the atom, one search alone can miss a far lower form. "], "members": [{"member": "1", "note": "[surface] + CH₃COOH → [Al with 1 CH₃COO, 1 H]. Its own record lists a doubt.", "r²SCAN+rVV10": -2.88, "HSE06-D3(BJ)": -2.79, "rev-vdW-DF2": -2.56, "RPBE": -1.78, "ωB97M-V": -2.83}, {"member": "2", "note": "[Al with 1 CH₃COO, 1 H] + CH₃COOH → [Al with 2 CH₃COO, 2 H]. With 2 CH₃COO, 1 proton lies under the surface, and no way there was calculated. So that state's energy isn't that of binding on top. With 2 CH₃COO, 1 of the surface's own O has changed site. That state's energy includes this, on which the methods can differ much. Its own record lists a doubt.", "r²SCAN+rVV10": -3.22, "HSE06-D3(BJ)": -3.07, "rev-vdW-DF2": -3.07, "RPBE": -2.35, "ωB97M-V": -3.24}, {"member": "3", "note": "[Al with 2 CH₃COO, 2 H] + CH₃COOH → [Al with 3 CH₃COO, 3 H]. With 2 CH₃COO, 1 proton lies under the surface, and no way there was calculated. So that state's energy isn't that of binding on top. With 2 CH₃COO, 1 of the surface's own O has changed site. That state's energy includes this, on which the methods can differ much. With 3 CH₃COO, 1 proton lies under the surface, and no way there was calculated. So that state's energy isn't that of binding on top. With 3 CH₃COO, 1 of the surface's own O has changed site. That state's energy includes this, on which the methods can differ much. Its own record lists a doubt.", "r²SCAN+rVV10": -1.6, "HSE06-D3(BJ)": -1.49, "rev-vdW-DF2": -1.27, "RPBE": -0.4, "ωB97M-V": -1.57}], "agreement": {"margin": 0.03, "all methods but RPBE": {"on_each_member's_sign": {"agree": 3, "disagree": 0}, "on_each_pair's_order": {"agree": 3, "disagree": 0}}, "all methods": {"on_each_member's_sign": {"agree": 3, "disagree": 0}, "on_each_pair's_order": {"agree": 3, "disagree": 0}}, "HSE06-D3(BJ) against r²SCAN+rVV10": {"on_each_member's_sign": {"agree": 3, "disagree": 0}, "on_each_pair's_order": {"agree": 3, "disagree": 0}, "mean_difference": 0.117, "mean_absolute_difference_as_percent_of_the_mean_size": 4.5, "mean_absolute_difference_in_changes_between_members_as_percent_of_their_mean_size": 3.7}, "rev-vdW-DF2 against r²SCAN+rVV10": {"on_each_member's_sign": {"agree": 3, "disagree": 0}, "on_each_pair's_order": {"agree": 3, "disagree": 0}, "mean_difference": 0.267, "mean_absolute_difference_as_percent_of_the_mean_size": 10.4, "mean_absolute_difference_in_changes_between_members_as_percent_of_their_mean_size": 11.1}, "ωB97M-V against r²SCAN+rVV10": {"on_each_member's_sign": {"agree": 3, "disagree": 0}, "on_each_pair's_order": {"agree": 3, "disagree": 0}, "mean_difference": 0.02, "mean_absolute_difference_as_percent_of_the_mean_size": 1.3, "mean_absolute_difference_in_changes_between_members_as_percent_of_their_mean_size": 4.3}, "RPBE against r²SCAN+rVV10": {"on_each_member's_sign": {"agree": 3, "disagree": 0}, "on_each_pair's_order": {"agree": 3, "disagree": 0}, "mean_difference": 1.06, "mean_absolute_difference_as_percent_of_the_mean_size": 41.2, "mean_absolute_difference_in_changes_between_members_as_percent_of_their_mean_size": 20.4}}}]}